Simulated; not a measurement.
{"formula": "ScTaO4", "space_group": "Pnc2", "property": "surface energy and band edges", "of": {"face": "(1 0 1)", "terminations": ["O, with Sc at 0.38 Å beneath it as cut", "O, with Ta at 0.50 Å beneath it as cut"]}, "method": {"name": "r²SCAN on a slab", "program": "dft"}, "notes": ["The cut breaks 8.2 Sc–O (2.07 to 2.14 Å) and 8.2 Ta–O (1.91 to 2.16 Å) bonds per nm², for the two new faces together.", "The slab's two sides differ, so its energy and stress are their means, and any pair of numbers is in the order of the terminations.", "The slab is bare and stoichiometric. A learned potential (PET-OMat) chose its cut.", "The values leave out spin–orbit coupling.", "The remaining notes are on the crystal's structure and ground state.", "In a wide-gap oxide of Ti, V, Nb, Ta, Mo or W, the gap in r²SCAN is typically 0 to 15% below the measured edge of absorption, by our tests."], "caution": "Some of these results are doubtful; see the notes after them.", "values": {"mean_surface_energy_J_per_m2": null, "ionisation_energy_eV": null, "electron_affinity_eV": null}, "structure": {"cell": {"a": 5.141, "b": 4.781, "c": 5.686}, "sites": [["Sc", "2a", 0, 0, 0], ["Ta", "2b", 0.5, 0, 0.354], ["O", "4c", 0.1862, 0.212, 0.2857], ["O", "4c", 0.342, 0.738, 0.5638]], "relaxed_in": "r²SCAN", "starting_structure": "a calculated one from the Alexandria database", "slab": {"atoms": 60, "thickness_A": 19.1, "surface_cell": {"a": 4.78, "b": 7.67, "gamma": 90.0}}}, "ground_state": {"method": "r²SCAN", "program": "dft", "energy_above_hull_meV_per_atom": 17, "magnetic_order": "none"}, "notes_on_the_results": {"notes": ["As cut, the slab has an electric field inside, from a polar cut or from charge that passes between its sides, and it wasn't relaxed. Another termination of this face needn't have one. Such a field tilts a slab's levels, and makes its energy depend on its thickness. So its figures are unreliable, and none is given as a value.", "The remaining notes are on the crystal's structure and ground state.", "The crystal lies 17 meV per atom above another structure of this formula, one from the Materials Project in space group P2/c."], "on_the_method": {"known_error": "None applies, since it gives no value."}}, "run_times": {"this_property": ["The learned potential PET-OMat, first guess at the structure, which DFT may not use (12 atoms): 8 s on 4 vCPUs (AMD EPYC).", "The learned potential PET-OMat, screening and relaxations of candidate slabs, 5 runs (at most 128 atoms): from 88 s (1 face) to 9.3 min (13 faces) on 16 vCPUs, summing to 20 min.", "r²SCAN single point, 10 runs: from 12 s (36 atoms, 16 k-points, cell with vacuum) to 2.4 min (60 atoms, 96 k-points, cell with vacuum) on 16 vCPUs (AMD EPYC), summing to 6.1 min.", "r²SCAN single point, 7 runs: from 10 s (12 atoms, 100 k-points) to 30 s (36 atoms, 9 k-points, cell with vacuum) on 4 vCPUs (AMD EPYC), summing to 1.9 min.", "r²SCAN relaxation in a fixed cell, 4 runs (12 k-points, cell with vacuum): from 15 s (36 atoms, 5 steps) to 37 s (60 atoms, 9 steps) on 16 vCPUs (AMD EPYC), summing to 99 s.", "r²SCAN single point with band energies, 2 runs (60 atoms, 16 k-points, bands at 38 k-points, cell with vacuum): 52 to 53 s each on 16 vCPUs (AMD EPYC).", "r²SCAN single point with band energies, 2 runs (12 atoms, bands at 1 k-point): 7 s (36 k-points) and 8 s (54 k-points) on 4 vCPUs (AMD EPYC).", "HSE06 single point with band energies (12 atoms, 36 k-points, bands at 1 k-point): 12 s on 16 vCPUs (AMD EPYC).", "HSE06 single point, 2 runs (36 atoms, 9 k-points, cell with vacuum): 35 to 38 s each on 16 vCPUs (AMD EPYC).", "Together these used 8.4 vCPU-hours.", "These runs were for 6 cuts of its faces together."]}}